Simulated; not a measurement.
{"material": "amorphous Sb₂₁Se₆₀Te₁₉", "family": "infrared chalcogenide glasses", "design": {"base": "Se", "second": "Sb", "second_percent": 21, "third": "Te", "third_percent": 19, "fourth": null, "fourth_percent": 0}, "nominal_atomic_percent": {"Sb": 21.0, "Se": 60.0, "Te": 19.0}, "method": "One cell of this glass. A learned potential (a NEP) made a melt of about 100 atoms at 1400 K. The DFT code then cooled it on r²SCAN+rVV10's own forces, from 1200 to 300 K at 14 K/ps under 0.3 GPa, at Γ, with large-core PAW datasets, a cutoff of 300 eV, a smearing of 0.15 eV, steps of 10 fs and a loose convergence of the electrons. It then relaxed the atoms and the volume at 0 K, with its usual datasets. One cell's values scatter about the glass's. The load was chosen to bring six trial glasses near their measured densities when a learned potential cooled them. So fast a quench leaves more disorder than a real glass has, and the composition may really crystallise or unmix. The DFT code calculated the cells in r²SCAN+rVV10 at Γ, without spin. A cell counts as relaxed if no force is over 0.15 eV/Å. A learned potential proposes how the ions follow a strain or a field, and directions in which it slides are pinned. That can leave one cell's modulus a fifth too high. The moduli are Voigt's averages, an upper bound. Neighbours are counted within 0.4 Å of the sum of their covalent radii but not across four-membered rings, and their means are over the atoms. The mean bond length averages each kind of bond's median. The formation energy is from the elements' crystals, in the same build and at the same cutoff but on their own k-meshes, with no correction. The electrons' responses are plain r²SCAN's. ε∞ and the Born charges are by perturbation theory, on a shifted 2×2×2 mesh. The spectrum is the DFT code's, of independent electrons on a 2×2×2 mesh, with the empty bands raised by HSE06's shift. Tauc's line is fitted where α is 100,000 to 400,000 per cm. The index is at 1550 nm, from that spectrum alone. The index leaves out the defects' absorption, below the Tauc gap or under 0.25 eV in r²SCAN. From that cut up to the foot of the range of Tauc's fit, or to 0.2 eV above the cut if that is higher, ε₂ is capped by a curve of Tauc's form, (1 − cut/E)², which is scaled to meet the spectrum there, so that ε₂ falls to zero with no step. That shape is a choice. The cut, and the share of ε₂ that the cap keeps, are the whole glass's. A nearly gapless cell's index can be a fifth from the others'. In plain r²SCAN this cell's gap is 1.12 eV at Γ, but 1.05 eV on the spectrum's mesh, so a gap at Γ overstates its band gap.", "check_against_measurements": "None of these values has been checked against measurements.", "atoms_in_the_cell": {"Sb": 20, "Se": 59, "Te": 19}, "density_g_per_cm3": 5.023, "youngs_modulus_gpa": null, "mean_coordination": 2.286, "mean_bond_length_angstrom": 2.594, "formation_energy_ev_per_atom": -0.047, "static_dielectric_constant": 18.136, "refractive_index": 3.16, "tauc_gap_ev": 1.315, "bulk_modulus_gpa": null, "shear_modulus_gpa": null, "electronic_dielectric_constant": 10.026, "hse06_gap_between_levels_at_gamma_ev": 1.569, "failures": [], "structure_relaxed_by_dft": {"cubic_cell_side_angstrom": 14.654, "positions_angstrom": {"Sb": [[1.419, 10.72, 13.336], [14.263, 0.254, 11.925], [13.04, 5.13, 3.094], [14.632, 9.408, 9.661], [7.956, 9.733, 14.27], [9.183, 3.69, 5.024], [3.361, 1.341, 13.784], [2.645, 13.937, 2.356], [14.072, 2.363, 0.658], [13.99, 12.426, 1.753], [11.384, 2.839, 8.568], [9.396, 8.763, 3.045], [5.092, 8.221, 3.656], [5.835, 0.204, 9.319], [11.298, 1.158, 3.059], [8.944, 6.066, 8.651], [2.723, 2.237, 9.713], [3.697, 5.694, 10.393], [5.365, 1.563, 3.37], [5.117, 9.049, 10.854]], "Se": [[4.991, 1.912, 11.048], [2.0, 6.045, 4.597], [8.82, 3.463, 8.438], [2.029, 10.565, 10.85], [10.754, 6.219, 12.544], [13.526, 2.595, 3.499], [7.339, 5.329, 4.152], [8.339, 14.304, 4.105], [4.115, 14.201, 4.469], [11.521, 10.197, 3.873], [9.927, 10.94, 10.391], [4.478, 7.601, 8.774], [3.852, 0.797, 7.774], [9.69, 3.119, 2.537], [1.156, 14.452, 13.957], [7.675, 8.275, 11.037], [1.541, 14.646, 10.262], [6.045, 3.556, 13.7], [3.995, 3.378, 4.713], [10.038, 6.277, 0.158], [7.584, 5.925, 10.878], [3.987, 10.72, 14.036], [12.23, 7.554, 6.08], [2.589, 8.292, 4.405], [12.871, 4.698, 0.553], [7.848, 7.159, 0.175], [12.608, 14.348, 6.223], [3.051, 10.42, 7.419], [5.67, 13.667, 0.907], [0.93, 5.383, 2.596], [4.207, 7.167, 12.446], [9.418, 13.846, 8.047], [10.19, 6.594, 5.392], [11.754, 8.232, 8.294], [10.567, 9.626, 14.118], [4.857, 12.844, 13.484], [8.285, 12.431, 9.592], [6.798, 11.192, 5.165], [10.937, 1.429, 6.23], [7.915, 10.637, 2.075], [12.003, 0.783, 0.502], [11.46, 12.205, 2.642], [11.493, 12.326, 11.41], [0.396, 10.399, 2.905], [0.324, 14.096, 3.545], [8.246, 2.811, 13.333], [4.741, 10.729, 3.926], [11.123, 0.911, 10.265], [5.139, 3.629, 6.744], [13.457, 11.601, 8.779], [6.225, 4.172, 1.358], [4.859, 7.994, 1.049], [14.196, 0.445, 7.764], [2.241, 3.379, 12.728], [13.027, 9.385, 11.743], [1.109, 6.197, 10.23], [4.659, 12.784, 10.348], [11.542, 6.158, 9.397], [2.854, 1.857, 1.783]], "Te": [[8.211, 13.443, 0.245], [14.017, 3.101, 12.254], [1.07, 2.095, 6.533], [1.279, 6.247, 7.655], [4.131, 5.566, 1.362], [6.269, 5.969, 6.39], [8.159, 0.356, 12.653], [14.036, 11.037, 6.349], [13.239, 7.101, 12.934], [9.503, 12.664, 5.794], [7.244, 1.404, 5.648], [8.134, 8.979, 5.587], [14.141, 4.375, 6.787], [1.821, 12.186, 5.957], [11.145, 3.16, 11.649], [5.221, 11.468, 8.163], [1.375, 8.048, 14.304], [11.178, 12.076, 14.034], [13.837, 8.84, 1.179]]}}, "notes_on_the_results": {"why_null": "Values of youngs_modulus_gpa, bulk_modulus_gpa and shear_modulus_gpa that aren't known to be sound are left out."}, "run_times": ["melt and quench on a learned NEP in LAMMPS, and an anneal on PET-MAD-S 1.6, of which only 4 hot melts are used here, 6 runs (98 to 102 atoms): 971 to 1,072 s each on 4 vCPUs (AMD EPYC).", "r²SCAN+rVV10 dynamics in the DFT code, for one of a quench's four stages, 16 runs (98 to 102 atoms): 191 to 343 s each on one H100.", "r²SCAN+rVV10 relaxation, 4 runs (98 to 102 atoms): 114 to 342 s each on 8 vCPUs (AMD EPYC).", "r²SCAN optical spectrum and HSE06 levels in the DFT code, 4 runs (98 to 102 atoms): 126 to 271 s each on 16 vCPUs (AMD EPYC, Intel Xeon).", "r²SCAN+rVV10 elastic constants in the DFT code, with the ions' moves proposed by the learned potential PET-MAD-S 1.6, 4 runs (98 to 102 atoms): 218 to 568 s each on 16 vCPUs (AMD EPYC, Intel Xeon).", "r²SCAN response to a field in the DFT code, 4 runs (98 to 102 atoms): 21 to 31 s each on one H100.", "r²SCAN+rVV10 force constants in the DFT code, along moves proposed by the learned potential PET-MAD-S 1.6, 4 runs (98 to 102 atoms): 134 to 197 s each on 16 vCPUs (AMD EPYC, Intel Xeon)."]}